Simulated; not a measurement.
{"material": "amorphous SiO₂/largely crystalline HfO₂ with an oxide layer of 75% Be and 25% Ga", "family": "dipole layers between amorphous silica and largely crystalline hafnia", "design": {"dopant": "Ga", "codopant": "Be", "share": 75}, "added_cations_1e14_per_cm2": {"Be": 5.44, "Ga": 1.81}, "method": "Learned potentials made this structure. NEP89 quenched the two films, and PET-MAD relaxed them, and then, with every mass set to 25 u, melted the middle of the stack at 5000 K, held it at 3200 K for 4.5 ps, cooled it to 1400 K in 9 ps and then to 100 K, and relaxed it. r²SCAN at 500 eV (PAW, Γ point, dipole correction) then relaxed it for up to 12 steps, towards 0.12 eV/Å. Atoms tagged 0 stayed where the potentials put them, and those tagged 2 moved as one body. The undoped stacks' and crystalline oxides' values were calculated beforehand in the DFT code, with the same PAW files. A threshold shift is the vacuum step of a blank, which is the same stack with a layer of HfO₂, less this stack's.", "check_against_measurements": "This method missed its check: for six elements, differences between mean shifts were 0.32 V off, where 0.25 was allowed and predicting no change gives 0.44. That supports a large change's direction, and not its size. The other quantities are unchecked. No measured shift was compared for Be. No measured shift was compared for Ga.", "limits": "There is no silicon channel, gate metal or fixed charge, and the layer was put at the interface by hand. The potentials have no explicit long-range electrostatics. PET-MAD's energies favour large dipoles more than r²SCAN's do, so it probably exaggerates differences between layers. The slab's free faces can set its gap. The melt's height is fixed by an assumed volume for each oxide, which the added thickness mostly repeats.", "note": "This is one small glass. Its step scatters from glass to glass by 0.6 to 1.2 V, depending on the layer, so only the mean of many is a prediction. A state's shares are as the DFT code divides it among the atoms, and another division would give other shares.", "zero_of_the_shifts": "The blank only adds HfO₂ to HfO₂, which should shift nothing, yet its vacuum step lies 0.26 ± 0.05 V from that of the stack with no layer, for an unknown cause. So the zero of these shifts is unsure by about that much, and those from the blank were mostly more negative than the measured ones.", "threshold_shift_of_all_cells_V": {"mean": 0.144, "standard_error": 0.078, "cells": 127, "mean_from_the_stack_with_no_layer": 0.412}, "r2SCAN": {"vacuum_step_hafnia_less_silica_eV": -2.527, "slab_gap_eV": 3.847, "highest_filled_state_shares": {"O": 0.96, "Si": 0.03, "Hf": 0.0, "Be": 0.01, "Ga": 0.01}, "lowest_empty_state_shares": {"O": 0.39, "Si": 0.0, "Hf": 0.61, "Be": 0.0, "Ga": 0.0}, "threshold_shift_V": 1.11, "largest_force_left_eV_per_angstrom": 0.103, "dopants": {"Be": {"effective_coordination_number": 3.18, "oxygen_bond_angstrom": 1.571, "share_of_its_oxygens_on_Si": 0.25, "share_of_its_oxygens_on_Hf": 0.81}, "Ga": {"effective_coordination_number": 3.78, "oxygen_bond_angstrom": 1.844, "share_of_its_oxygens_on_Si": 0.5, "share_of_its_oxygens_on_Hf": 0.5}}, "Si_O_Si_bridges": 43, "oxygens_on_one_Si": 10, "O_O_bonds": 0}, "structure_from_the_learned_potentials": {"cell_angstrom": [10.5, 10.5, 28.0], "elements": "O O O O O O Si O O O O O Si Si O O Si O O Si O O Si Si O O O Si O Si Si O O O O O Si O O O Si O O Si Si Si O Si Si Si Si Si O O Si Si O O O O O Si O O Si O O O O O O O Hf O Hf Hf O Hf Hf Hf O Hf O O O O O O O Hf Hf O Hf Hf O O O O Hf O O O Hf O O O O Hf O O O O O Hf O O O Hf Hf Hf O Hf O O O Hf Hf O O O O O O O O O O Hf Hf O O O Hf O Be Be O Be O Be O O O Ga O Be O Ga Be O O", "tags": "11011101000011110100001111110101011001101010001011111001111110011000000121112121222212212121211121221121211211122111211112222122112212222121112211111111111111111", "positions_angstrom": [[0.428, 5.64, 13.793], [2.563, 0.136, 13.401], [5.738, 10.232, 6.291], [5.657, 6.231, 13.89], [3.044, 6.529, 13.179], [3.159, 0.431, 10.846], [6.43, 6.566, 7.519], [0.004, 4.086, 11.701], [1.25, 0.537, 7.404], [0.655, 1.933, 5.283], [3.642, 8.702, 6.729], [6.142, 5.999, 9.041], [4.819, 3.159, 13.657], [5.253, 7.045, 9.935], [10.057, 1.363, 9.109], [4.969, 9.394, 12.392], [0.728, 7.141, 7.92], [2.344, 2.103, 9.251], [9.621, 7.134, 5.373], [8.644, 1.46, 8.258], [10.139, 5.967, 7.677], [3.02, 0.403, 5.611], [4.495, 5.933, 12.8], [7.542, 2.397, 13.175], [7.28, 0.921, 13.665], [6.759, 0.276, 10.846], [8.826, 6.216, 12.229], [1.818, 6.352, 14.227], [0.461, 9.756, 5.178], [6.262, 9.356, 11.449], [0.999, 1.764, 8.44], [4.876, 6.426, 11.335], [2.16, 6.698, 7.267], [1.112, 7.697, 9.364], [7.082, 2.727, 11.654], [4.944, 6.432, 6.804], [1.363, 0.512, 5.787], [7.597, 2.282, 9.197], [9.627, 8.361, 13.545], [7.773, 0.113, 8.032], [3.698, 1.227, 9.526], [8.379, 9.39, 5.861], [0.294, 6.315, 17.414], [7.14, 9.61, 6.918], [4.124, 10.233, 6.668], [3.674, 7.267, 7.44], [1.216, 3.145, 13.838], [10.28, 2.947, 6.268], [10.34, 5.596, 12.284], [8.773, 7.88, 12.272], [0.578, 8.057, 10.816], [6.588, 1.827, 10.395], [0.773, 1.438, 11.933], [0.056, 8.493, 7.324], [9.87, 8.713, 5.872], [1.914, 0.253, 11.875], [9.486, 8.37, 10.887], [0.824, 6.64, 11.548], [5.038, 2.053, 9.908], [7.952, 9.665, 15.569], [4.769, 1.798, 12.851], [9.252, 5.818, 6.321], [8.962, 2.128, 6.806], [6.026, 8.436, 10.151], [0.156, 2.778, 12.683], [9.746, 4.379, 5.677], [3.961, 7.389, 9.035], [6.796, 8.162, 7.582], [7.65, 5.815, 6.726], [4.055, 0.388, 8.162], [0.745, 3.134, 7.584], [1.309, 9.32, 11.485], [5.236, 6.628, 21.292], [8.454, 6.377, 15.501], [5.237, 0.513, 17.164], [9.021, 5.324, 17.377], [5.235, 2.744, 22.765], [7.101, 7.91, 18.753], [3.486, 4.04, 22.395], [1.962, 0.442, 17.496], [1.736, 2.745, 22.768], [6.987, 9.291, 22.393], [10.486, 0.261, 21.007], [6.986, 2.79, 20.811], [5.353, 0.01, 15.187], [5.238, 7.996, 22.763], [5.236, 10.436, 22.817], [10.396, 0.839, 17.59], [3.484, 2.789, 20.81], [1.99, 3.281, 15.591], [3.486, 9.29, 22.393], [4.966, 5.521, 16.492], [6.984, 4.04, 22.395], [10.322, 2.581, 18.644], [6.46, 9.498, 17.792], [8.814, 4.023, 18.914], [3.486, 0.262, 21.003], [7.547, 4.001, 16.684], [8.734, 6.626, 21.293], [10.489, 8.041, 20.806], [1.535, 9.278, 18.636], [8.74, 9.214, 18.975], [10.486, 9.288, 22.394], [1.784, 1.925, 19.106], [3.487, 5.513, 21.006], [7.045, 1.44, 17.068], [5.312, 1.73, 19.065], [1.735, 6.626, 21.291], [8.574, 1.521, 19.13], [3.104, 7.294, 16.941], [0.186, 3.688, 17.018], [8.736, 7.995, 22.764], [8.735, 10.437, 22.822], [7.075, 2.946, 18.509], [5.441, 4.271, 18.704], [3.515, 1.902, 17.193], [10.487, 2.788, 20.813], [8.554, 10.444, 17.408], [10.453, 8.012, 18.595], [3.723, 3.161, 18.753], [6.494, 3.474, 14.069], [5.237, 1.377, 21.292], [3.487, 8.04, 20.808], [1.736, 5.186, 22.818], [5.235, 5.186, 22.82], [6.635, 5.377, 15.397], [1.736, 1.376, 21.295], [8.737, 2.746, 22.768], [7.02, 6.322, 17.515], [9.897, 8.776, 16.791], [8.732, 5.186, 22.821], [6.984, 5.512, 21.005], [1.799, 6.784, 19.228], [6.989, 8.041, 20.807], [1.735, 7.995, 22.762], [6.988, 0.264, 21.005], [1.737, 10.436, 22.82], [3.353, 8.172, 18.724], [10.485, 4.04, 22.397], [3.861, 10.008, 18.241], [5.144, 7.019, 19.07], [8.846, 6.706, 19.125], [8.738, 1.378, 21.296], [10.484, 5.513, 21.007], [5.567, 5.703, 17.964], [2.438, 8.26, 15.886], [2.405, 5.329, 15.368], [1.638, 5.807, 18.001], [9.148, 2.656, 13.322], [2.022, 0.174, 14.849], [2.724, 4.675, 17.768], [4.355, 4.327, 12.668], [7.335, 8.56, 12.375], [4.495, 0.168, 13.524], [2.624, 9.765, 15.934], [3.438, 5.748, 16.503], [1.501, 7.769, 14.856], [9.101, 8.16, 15.235], [6.935, 10.471, 14.751], [1.455, 1.327, 15.662], [3.923, 3.108, 14.987]]}, "structure_after_r2SCAN": {"cell_angstrom": [10.5, 10.5, 28.0], "elements": "O O O O O O Si O O O O O Si Si O O Si O O Si O O Si Si O O O Si O Si Si O O O O O Si O O O Si O O Si Si Si O Si Si Si Si Si O O Si Si O O O O O Si O O Si O O O O O O O Hf O Hf Hf O Hf Hf Hf O Hf O O O O O O O Hf Hf O Hf Hf O O O O Hf O O O Hf O O O O Hf O O O O O Hf O O O Hf Hf Hf O Hf O O O Hf Hf O O O O O O O O O O Hf Hf O O O Hf O Be Be O Be O Be O O O Ga O Be O Ga Be O O", "tags": "11011101000011110100001111110101011001101010001011111001111110011000000121112121222212212121211121221121211211122111211112222122112212222121112211111111111111111", "positions_angstrom": [[0.627, 5.434, 13.808], [2.724, -0.109, 13.532], [5.738, 10.232, 6.291], [5.826, 5.978, 13.973], [3.218, 6.413, 13.395], [3.176, 0.289, 10.884], [6.43, 6.566, 7.519], [0.141, 3.817, 11.814], [1.25, 0.537, 7.404], [0.655, 1.933, 5.283], [3.642, 8.702, 6.729], [6.142, 5.999, 9.041], [4.85, 2.964, 13.78], [5.218, 6.97, 9.973], [10.056, 1.369, 9.105], [5.126, 9.235, 12.514], [0.728, 7.141, 7.92], [2.334, 2.023, 9.309], [9.621, 7.134, 5.373], [8.644, 1.46, 8.258], [10.139, 5.967, 7.677], [3.02, 0.403, 5.611], [4.622, 5.771, 12.887], [7.57, 2.16, 13.247], [7.306, 0.682, 13.75], [6.862, 0.131, 10.906], [9.007, 5.99, 12.293], [1.964, 6.119, 14.386], [0.461, 9.756, 5.178], [6.376, 9.203, 11.515], [0.999, 1.764, 8.44], [4.88, 6.276, 11.379], [2.16, 6.698, 7.267], [1.133, 7.667, 9.371], [7.092, 2.545, 11.752], [4.944, 6.432, 6.804], [1.363, 0.512, 5.787], [7.598, 2.221, 9.259], [9.688, 8.105, 13.687], [7.773, 0.113, 8.032], [3.689, 1.133, 9.575], [8.379, 9.39, 5.861], [0.434, 5.909, 17.615], [7.14, 9.61, 6.918], [4.124, 10.233, 6.668], [3.674, 7.267, 7.44], [1.163, 2.871, 14.053], [10.28, 2.947, 6.268], [10.522, 5.364, 12.309], [8.899, 7.65, 12.364], [0.729, 7.852, 10.89], [6.621, 1.679, 10.452], [0.854, 1.165, 12.116], [0.056, 8.493, 7.324], [9.87, 8.713, 5.872], [2.038, 0.016, 12.009], [9.653, 8.185, 11.031], [0.99, 6.366, 11.49], [5.058, 1.895, 10.01], [8.144, 9.46, 15.699], [4.802, 1.614, 12.961], [9.252, 5.818, 6.321], [8.962, 2.128, 6.806], [6.002, 8.344, 10.217], [0.202, 2.515, 12.809], [9.746, 4.379, 5.677], [3.961, 7.389, 9.035], [6.796, 8.162, 7.582], [7.65, 5.815, 6.726], [4.055, 0.388, 8.162], [0.745, 3.134, 7.584], [1.495, 9.046, 11.646], [5.411, 6.245, 21.481], [8.558, 6.056, 15.64], [5.414, 0.13, 17.347], [9.121, 4.984, 17.542], [5.41, 2.361, 22.955], [7.279, 7.544, 18.945], [3.66, 3.657, 22.585], [2.156, 0.08, 17.654], [1.911, 2.362, 22.957], [7.162, 8.908, 22.582], [10.661, -0.122, 21.196], [7.16, 2.407, 21.0], [5.523, -0.243, 15.354], [5.413, 7.613, 22.952], [5.41, 10.054, 23.007], [10.58, 0.448, 17.769], [3.659, 2.406, 21.0], [2.03, 2.998, 15.743], [3.661, 8.908, 22.582], [5.119, 5.202, 16.638], [7.158, 3.657, 22.585], [10.492, 2.194, 18.813], [6.672, 9.117, 17.948], [8.977, 3.643, 19.056], [3.661, -0.121, 21.193], [7.672, 3.668, 16.829], [8.909, 6.244, 21.483], [10.664, 7.658, 20.996], [1.7, 8.876, 18.746], [8.921, 8.845, 19.205], [10.661, 8.905, 22.584], [1.968, 1.55, 19.277], [3.662, 5.13, 21.196], [7.21, 1.086, 17.268], [5.49, 1.355, 19.276], [1.91, 6.243, 21.48], [8.748, 1.145, 19.317], [3.266, 6.945, 17.109], [0.367, 3.278, 17.185], [8.911, 7.612, 22.954], [8.91, 10.054, 23.012], [7.234, 2.588, 18.673], [5.6, 3.902, 18.844], [3.752, 1.507, 17.382], [10.662, 2.405, 21.003], [8.713, 10.073, 17.613], [10.611, 7.624, 18.785], [3.892, 2.767, 18.92], [6.545, 3.232, 14.188], [5.412, 0.994, 21.482], [3.662, 7.657, 20.998], [1.91, 4.803, 23.008], [5.41, 4.803, 23.009], [6.756, 5.058, 15.493], [1.91, 0.994, 21.484], [8.912, 2.363, 22.957], [7.184, 5.968, 17.714], [9.915, 8.332, 17.011], [8.907, 4.803, 23.011], [7.159, 5.13, 21.195], [1.968, 6.384, 19.416], [7.164, 7.658, 20.997], [1.91, 7.612, 22.951], [7.163, -0.118, 21.194], [1.912, 10.053, 23.01], [3.52, 7.778, 18.9], [10.66, 3.657, 22.586], [4.047, 9.606, 18.44], [5.314, 6.637, 19.255], [9.002, 6.324, 19.328], [8.913, 0.995, 21.486], [10.658, 5.13, 21.197], [5.73, 5.342, 18.115], [2.598, 7.933, 16.074], [2.518, 5.044, 15.504], [1.781, 5.405, 18.186], [9.172, 2.418, 13.39], [2.244, -0.135, 14.999], [2.871, 4.29, 17.92], [4.406, 4.162, 12.811], [7.456, 8.324, 12.357], [4.68, -0.018, 13.675], [2.849, 9.429, 16.083], [3.581, 5.407, 16.64], [1.564, 7.471, 15.117], [9.19, 7.853, 15.372], [7.098, 10.259, 14.905], [1.681, 1.003, 15.847], [3.978, 2.863, 15.123]]}, "run_times": ["melt and quench of 2 cells with the learned potential PET-MAD, 64 runs (161 atoms): 1,880 to 5,848 s each on 4 vCPUs (AMD EPYC, Intel Xeon).", "r²SCAN relaxation, 127 runs (161 atoms): 128 to 845 s each on 16 vCPUs (AMD EPYC, Intel Xeon).", "HSE06 single point, 4 runs (161 atoms): 317 to 617 s each on 16 vCPUs (AMD EPYC)."]}